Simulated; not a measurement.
{"formula": "Cs4HBr2F", "space_group": "P2/m", "property": "orbital make-up of the electronic states", "method": {"name": "r²SCAN+rVV10, with Löwdin's projections of the states", "program": "our DFT code", "known_error": "In our tests on 61 crystals, our DFT code and VASP agreed within 0.05 eV on a centre and 1 point on a share nine times in ten, but another choice of orbitals often changes a share by 10 to 60% of itself, and typically moves a centre by 0.1 eV, or by 0.3 for an early metal's d and 0.7 for a metal's p."}, "notes": ["Our DFT code projects the states on free atoms' orbitals, made orthogonal by Löwdin's method, and our own script averages over energy, so counts and shares are approximate.", "A shell's centre is the mean energy of the middle 80% of its filled states, over all its element's atoms, and its marks are the means around their 10% and 90% points. Its count includes its share of the bonds, so a formally empty shell has one too.", "What a shell has below the lowest energy that is counted, as in the 2s bands of N, O and F, is left out, so its count can be short.", "Energies are from the valence-band top, and states are counted down to −12 eV, or −17 for Cs 5p. A shell may have gaps between its marks, so its centre is a mean and needn't be a level. Weight in a distant band can pull a mark far out, and the centre too.", "The shares of the highest filled and the lowest empty state are means over any states that are degenerate with them. Those within 0.3 eV can differ, since a flatter band nearby can outweigh that state.", "The empty d shell of Cs isn't projected on, so the other atoms' shares take in part of that weight.", "These states are calculated without spin–orbit coupling, which would split Br 4p and Cs 5p.", "The remaining notes are on the crystal's structure and ground state.", "The gap in r²SCAN+rVV10 is typically 20 to 30% too narrow, by our tests."], "caution": "Some of these results are doubtful; see the notes after them.", "structure": {"cell": {"a": 8.052, "b": 4.647, "c": 8.26, "beta": 108.9}, "sites": [["Cs", "2m", 0.2728, 0, 0.797], ["Cs", "2n", 0.2437, 0.5, 0.2041], ["H", "1a", 0, 0, 0], ["Br", "1f", 0, 0.5, 0.5], ["Br", "1g", 0.5, 0, 0.5], ["F", "1e", 0.5, 0.5, 0]], "relaxed_in": "r²SCAN+rVV10", "starting_structure": "a calculated one from the Alexandria database"}, "values": {"filled_shells": {"Cs 5p": {"electrons_per_atom": 6.0, "centre_eV": -7.94, "lower_mark_eV": -8.3, "upper_mark_eV": -7.7}, "H 1s": {"electrons_per_atom": 1.6, "centre_eV": -0.11, "lower_mark_eV": -0.6, "upper_mark_eV": -0.1}, "Br 4p": {"electrons_per_atom": 5.8, "centre_eV": -1.89, "lower_mark_eV": -2.2, "upper_mark_eV": -1.6}, "F 2p": {"electrons_per_atom": 5.9, "centre_eV": -2.82, "lower_mark_eV": -2.9, "upper_mark_eV": -2.7}}, "shares_within_0.3_eV_of_the_valence_band_top_percent": {"H 1s": 78, "Br 4p": 3, "the rest": 19}, "shares_within_0.3_eV_of_the_conduction_band_bottom_percent": {"H 1s": 1, "F 2p": 1, "the rest": 99}, "shares_of_the_highest_filled_state_percent": {"H 1s": 83, "Br 4p": 5, "the rest": 13}, "shares_of_the_lowest_empty_state_percent": {"F 2p": 1, "the rest": 99}}, "ground_state": {"method": "r²SCAN+rVV10", "program": "our DFT code", "energy_above_hull_meV_per_atom": 52, "magnetic_order": "none"}, "notes_on_the_results": {"notes": ["The highest energy at which Cs 5p holds most of the states is −7.60 eV, and the next band begins 4.65 eV above that.", "The rest of the states lies in shells that aren't named, such as most elements' outer s, or in no orbital, as between the atoms. At the conduction-band bottom it is so large that the named shells are a poor description. Most metals' empty p shells aren't projected on, so their neighbours' counts and shares take in part of that weight."]}, "run_times": {"this_property": ["Our DFT code, r²SCAN+rVV10 single point with density of states (8 atoms, 96 k-points, 672-point k-mesh for the density of states): 36 s on 16 vCPUs (Intel Xeon)."]}}